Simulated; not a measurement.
{"formula": "CaPtIn2", "space_group": "Cmcm", "property": "surface energy and work function", "of": {"face": "(1 0 0)", "termination": "CaPtIn2, with CaPtIn2 at 2.21 Å beneath it as cut"}, "method": {"name": "r²SCAN on a slab", "program": "dft", "known_error": "In our r²SCAN tests, work functions were 0.2 eV too low on average and up to 0.7 (37 faces of 16 crystals), and five elements' mean surface energies within 21% of measurement; compounds' are untested."}, "notes": ["The surface stress is rough: in our test on one face of a metal, it went from 0.8 to 1.9 N/m with the mesh and the thickness.", "The cut breaks 19.5 Ca–In (3.34 to 3.49 Å), 9.8 Pt–In (2.81 Å), 4.9 Ca–Pt (3.16 Å) and 4.9 In–In (3.23 Å) bonds per nm², for the two new faces together.", "The slab is bare and stoichiometric. A learned potential (PET-OMat) chose its cut and starting positions, from which r²SCAN relaxed it. A reconstruction may have been missed, and no other thickness was tried.", "The values leave out spin–orbit coupling."], "structure": {"cell": {"a": 4.425, "b": 10.468, "c": 7.831}, "sites": [["Ca", "4c", 0, 0.0669, 0.25], ["Pt", "4c", 0, 0.783, 0.25], ["In", "8f", 0, 0.3554, 0.0521]], "relaxed_in": "r²SCAN", "starting_structure": "a calculated one from the Materials Project", "slab": {"atoms": 40, "thickness_A": 11.1, "surface_cell": {"a": 7.83, "b": 10.47, "gamma": 90.0}}}, "values": {"surface_energy_J_per_m2": 1.07, "work_function_eV": 3.86, "tensile_surface_stress_averaged_over_directions_N_per_m": 1.0, "outer_atoms_move_out_from_slab_middle_A": {"Ca": -0.12, "Pt": -0.17, "In": 0.07}}, "ground_state": {"method": "r²SCAN", "program": "dft", "energy_above_hull_meV_per_atom": 0, "magnetic_order": "none"}, "run_times": {"this_property": ["The learned potential PET-OMat, first guess at the structure, which DFT may not use (8 atoms): 11 s on 4 vCPUs (AMD EPYC).", "The learned potential PET-OMat, screening and relaxations of candidate slabs, 3 runs (at most 112 atoms): from 21 s (1 face) to 2.6 min (14 faces) on 16 vCPUs, summing to 3.3 min.", "r²SCAN relaxation in a fixed cell, 3 runs (cell with vacuum): from 28 s (16 atoms, 81 k-points, 4 steps) to 58 s (40 atoms, 20 k-points, 5 steps) on 16 vCPUs (AMD EPYC), summing to 2.0 min.", "r²SCAN single point, 6 runs: from 16 s (8 atoms, 1,183 k-points) to 62 s (40 atoms, 42 k-points, cell with vacuum) on 16 vCPUs (AMD EPYC), summing to 3.0 min.", "Together these used 2.2 vCPU-hours.", "These runs were for 3 cuts of its faces together."]}}